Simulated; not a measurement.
{"formula": "Rb2Se2O7", "space_group": "C2/c", "property": "effective masses", "method": {"name": "r²SCAN without spin–orbit coupling or phonons, as the bare bands' conductivity masses, averaged over each edge's carriers at 300 K", "program": "The DFT code and BoltzTraP2 26.3.1", "known_error": "We have no test on bands as narrow as its holes', whose masses depend strongly on the functional, and whose real carriers often hop as small polarons, while in our tests the electrons' masses of 12 semiconductors were 8% off HSE06's."}, "notes": ["A carrier's mass is the harmonic mean over directions.", "The distance to the next band is the least at one k-point, among the states within 0.1 eV of the edge.", "A density-of-states mass gives the effective density of states at 300 K, and can lie under the conductivity mass where a band isn't parabolic.", "Values are capped at 50 mₑ. A heavier mass is only rough, and the interpolation's noise can make it far too light.", "Coordinates of k are in the reciprocal axes of the conventional cell.", "The remaining notes are on the crystal's structure and ground state.", "The gap in r²SCAN is typically 20 to 30% too narrow, by our tests."], "caution": "The crystal's structure or ground state is in some doubt; see the notes after the results.", "values": {"electron_mass_mₑ": 0.76, "electron_masses_by_direction_mₑ": {"at 2° from [101]": 0.61, "along b": 0.86, "at 25° from c": 0.87}, "electron_density_of_states_mass_mₑ": 0.74, "effective_density_of_conduction_states_at_300_K_per_cm3": 1.6e+19, "conduction_bottom_at": "Γ", "distance_to_the_next_conduction_band_eV": 0.59, "hole_mass_mₑ": 31, "hole_masses_by_direction_mₑ": {"along c": 21, "along b": 24, "normal to the bc plane": "over 50"}, "hole_density_of_states_mass_mₑ": 23, "effective_density_of_valence_states_at_300_K_per_cm3": 2.9e+21, "valence_top_at": "near k = (0.4, 0.42, 0.16)", "distance_to_the_next_valence_band_eV": 0.0}, "structure": {"cell": {"a": 13.161, "b": 7.807, "c": 7.807, "beta": 94.01}, "sites": [["Rb", "8f", 0.1453, 0.1457, 0.3601], ["Se", "8f", 0.1046, 0.3232, 0.8645], ["O", "4e", 0, 0.5656, 0.25], ["O", "8f", 0.0561, 0.2066, 0.0101], ["O", "8f", 0.1574, 0.2062, 0.7239], ["O", "8f", 0.1729, 0.4837, 0.9343]], "relaxed_in": "r²SCAN", "starting_structure": "a calculated one from the Materials Project"}, "ground_state": {"method": "r²SCAN", "program": "dft", "energy_above_hull_meV_per_atom": 0, "magnetic_order": "none"}, "notes_on_the_results": {"notes": ["Holes, whose edge lies at a point near k = (0.4, 0.42, 0.16): 21.4 mₑ along c, 23.7 along b and 150 normal to the bc plane, with a harmonic mean of 31.4. Their density-of-states mass, with all bands and valleys, is 23.5 mₑ. At the edge's own wavevector, the next band lies 0.07 eV lower. Among the states within 0.1 eV of the edge, that vertical distance falls to zero.", "The remaining notes are on the crystal's structure and ground state.", "Learned potentials relaxed some other structures of this formula and put them higher, and DFT didn't calculate them, so one may still be lower."]}, "run_times": {"this_property": ["r²SCAN single point with band energies, 5 runs (22 atoms, 24 k-points): from 9 s (bands at 47 k-points) to 44 s (bands at 320 k-points) on 16 vCPUs (AMD EPYC), summing to 2.2 min.", "r²SCAN single point with band energies (22 atoms, 24 k-points, bands at 1 k-point): 11 s on 4 vCPUs (AMD EPYC).", "BoltzTraP2, band interpolation and Boltzmann transport (22 atoms, 8 bands, 345 irreducible k-points): 5 s on 4 vCPUs (Intel Xeon).", "Together these used 36 vCPU-minutes."]}}